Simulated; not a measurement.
{"formula": "K3SbO3", "space_group": "P2_13", "property": "lattice thermal conductivity", "of": {"temperature_K": 600}, "method": {"name": "the phonons' Boltzmann equation with three-phonon, four-phonon and isotope scattering, and wave-like tunnelling between branches, on forces from r²SCAN", "program": "The DFT code, phono3py 4.13 and FourPhonon 1.3, with our own scripts for the force constants", "known_error": "In our tests near 300 K, some in PBEsol, crystals that were too anharmonic for this method or had imaginary modes came out at 0.3 to 4 times the measured value."}, "notes": ["An element's sites are numbered in the order in which the structure lists them.", "Wavevectors q are in the reciprocal axes of the conventional cell.", "The values leave out spin–orbit coupling.", "The remaining notes are on the crystal's structure and ground state.", "The gap in r²SCAN is typically 20 to 30% too narrow, by our tests."], "caution": "Some of these results are doubtful; see the notes after them.", "values": {"conductivity_W_per_m_K": null}, "structure": {"cell": {"a": 8.36}, "sites": [["K", "4a", 0.0238, 0.0238, 0.0238], ["K", "4a", 0.284, 0.284, 0.284], ["K", "4a", 0.7893, 0.7893, 0.7893], ["Sb", "4a", 0.5141, 0.5141, 0.5141], ["O", "12b", 0.0054, 0.2138, 0.4416]], "relaxed_in": "r²SCAN", "starting_structure": "a measured one from the Crystallography Open Database"}, "ground_state": {"method": "r²SCAN", "program": "dft", "energy_above_hull_meV_per_atom": 0, "magnetic_order": "none"}, "notes_on_the_results": {"notes": ["The conductivity isn't settled, since in displacements as large as thermal motion's at 600 K the cubic forces are 34.3% of the harmonic ones, and we trust force constants of the lattice at rest only up to 30%. The fitted force constants give no imaginary phonon.", "Its phonons' widths are on average 13.4% of their frequencies, where we trust this perturbation theory only up to 8%. Without four-phonon scattering, whose calculated rates are unsure once they are so high, the mean width would be 6.6%. The solution itself came to 0.54 W/(m K), as a mean over directions. That and the figures below may be far off, and count as no values. In our tests, crystals that were too anharmonic mostly came out at 0.4 to 0.9 times their measured conductivities, but CuI at 4 times. The force constants were fitted to the forces in 50 randomly displaced supercells, with Born charges found by perturbation theory with r²SCAN.", "The heat capacity is 1.91 MJ/(m³ K). In displacements as large as classical thermal motion's, the cubic forces are 34% of the harmonic ones. The strongest bonds set that figure, which says little of a loosely held atom. Over all the modes, most of which carry little heat, the phonons' widths are on average 13.4% of their frequencies, and would be 6.6% without four-phonon scattering. Four-phonon collisions make 38% of the scattering of those that carry the heat.", "Half of the heat is carried by phonons below 31 cm⁻¹, and nine tenths below 100, in a spectrum that reaches 683 and whose widest gap runs from 347 to 603. Half is carried by free paths of over 4.8 nm, in modes that hold 0.61% of the heat capacity. Half is carried by phonons that are faster than 1.8 km/s, and half by those that live longer than 1.7 ps. These medians follow whichever modes still carry the heat, so more scattering can raise them.", "By frequency, in steps of 20 cm⁻¹ from zero, the shares of the heat are 23, 49, 13, 3, 1, 2, 3 and 1%, with 4% above 160. By branch, counted from the lowest at each wavevector, the first 6 carry 30, 27, 21, 4, 3 and 1%, and the other 78 together 13%.", "These are the 8 modes with the largest shares of the heat on this mesh of 125 wavevectors, each with its number of equivalent wavevectors, its frequency, speed and lifetime, and their joint share: branch 1 at q = (1/5, 0, 0), ×6, 15 cm⁻¹, 2.0 km/s, 7.2 ps, 9.5%; branch 3 at q = (1/5, 1/5, 0), ×12, 36 cm⁻¹, 2.9 km/s, 1.7 ps, 8.5%; branch 3 at q = (1/5, 0, 0), ×6, 24 cm⁻¹, 2.9 km/s, 3.0 ps, 8.2%; branch 2 at q = (1/5, 0, 0), ×6, 16 cm⁻¹, 1.9 km/s, 6.0 ps, 7.5%; branch 2 at q = (1/5, 1/5, 0), ×12, 21 cm⁻¹, 1.8 km/s, 3.6 ps, 6.8%; branch 1 at q = (1/5, 1/5, 0), ×12, 17 cm⁻¹, 1.6 km/s, 4.2 ps, 6.5%; branch 2 at q = (1/5, 1/5, 1/5), ×8, 25 cm⁻¹, 1.8 km/s, 2.8 ps, 3.2%; branch 1 at q = (1/5, 1/5, 1/5), ×8, 23 cm⁻¹, 1.8 km/s, 2.6 ps, 3.0%. The modes nearest Γ also stand for the longer waves that the mesh misses, so their shares, and those of the lowest frequencies, depend on the mesh. The four-phonon rates are sampled at random, so the lifetime and share of a mode that is scattered mostly that way can be far off.", "It would be 24% higher without four-phonon scattering, the same with one isotope of each element, and the same by relaxation times. Tunnelling between modes gives 66% of it, or 0.35 W/(m K), which is left out of the shares of the heat above. Our own correction for the longest sound waves, which phono3py's mesh samples poorly, gives 7% of the conductivity. In grains of 100 nm, whose walls scatter every phonon, it is 0.53 W/(m K), or 98% as much. That includes 0.35 W/(m K) of tunnelling, which was calculated again with the walls' scattering added to the modes' widths. Of the heat in those grains, tunnelling aside, half is carried below 31 cm⁻¹ and nine tenths below 104, and the lowest three branches carry 76%. Tunnelling isn't calculated again for the mean values without four-phonon scattering and with one isotope of each element, but is held at 0.35 W/(m K).", "By the fitted force constants, the lowest optical mode at Γ is 55 cm⁻¹, with 48% of its kinetic energy on Sb, 34% on K (19% on K1) and 18% on O; and the lowest mode of the waves that double the cell, at X, is 35 cm⁻¹, moving the atoms mostly across the wavevector, with 46% of its kinetic energy on Sb, 37% on K (15% on K1 and 11% on K3) and 17% on O. Under 40 cm⁻¹ the fit can be off by tens of cm⁻¹, and can hide a weak instability. A mode can be low because its atoms are heavy, so these shares needn't show which atom is held most loosely.", "At 600 K its phonons are strongly damped. Heat then also shifts their frequencies, which is left out, and can change the value by a third or more.", "A separate calculation of its harmonic spectrum, by frozen waves, found no imaginary mode at its own wavevectors.", "The remaining notes are on the crystal's structure and ground state.", "An estimate puts this formula's other structure higher. It rests on a stored DFT result in the DFT code's r²SCAN+rVV10, shifted by a fit to the scale of the DFT code's r²SCAN. Only the shift depends on a structure that a learned potential relaxed."]}, "run_times": {"this_property": ["Drawing of randomly displaced supercells: 3 s on 4 vCPUs (AMD EPYC).", "r²SCAN single point, 52 runs: from 9 s (112 atoms, 1 k-point) to 53 s (140 atoms, 4 k-points) on 16 vCPUs, summing to 16 min.", "r²SCAN single point, 2 runs (84 atoms, 1 k-point): 21 to 24 s each on 4 vCPUs (AMD EPYC).", "r²SCAN DFPT permittivity and Born charges with their ground state (28 atoms, 3×3×3 k-mesh, further k-points of its own for the field's response): 25 s on 16 vCPUs (AMD EPYC).", "phono3py and FourPhonon, phonon Boltzmann transport with three-phonon scattering and randomly sampled four-phonon processes, after a fit of force constants to given forces (28 atoms, 125 three-phonon q-points): 2.4 min on 16 vCPUs (AMD EPYC).", "Together these used 5.1 vCPU-hours."]}}